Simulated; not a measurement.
{"formula": "LiYSe2", "space_group": "R-3m", "property": "Bader charges", "method": {"name": "r²SCAN, with Bader's analysis of the density", "program": "our DFT code", "known_error": "In our tests on over 100 crystals, our DFT code's and VASP's mean charges of an element differed by 0.01 e in the median, and by about 0.3 e at most, in perchlorates, where our DFT code's match a calculation with all the electrons."}, "notes": ["A Bader charge is not an oxidation state: in a salt it's usually smaller, and in an alloy it also counts how the atoms share the space.", "Our own script averages the atoms' charges, and gives any maximum of the density on a bond between two like atoms of a non-metal or metalloid to those atoms.", "The remaining notes are on the crystal's structure and ground state.", "The gap in r²SCAN is typically 20 to 30% too narrow, by our tests."], "caution": "The crystal's structure or ground state is in some doubt; see the notes after the results.", "structure": {"cell": {"a": 4.063, "c": 19.479}, "sites": [["Li", "3a", 0, 0, 0], ["Y", "3b", 0, 0, 0.5], ["Se", "6c", 0, 0, 0.2506]], "relaxed_in": "r²SCAN", "starting_structure": "a calculated one from the Materials Project"}, "values": {"mean_charges_e": {"Li": 0.91, "Y": 1.96, "Se": -1.44}, "mean_basin_volumes_Å3": {"Li": 4.1, "Y": 14.9, "Se": 36.9}}, "ground_state": {"method": "r²SCAN", "program": "our DFT code", "energy_above_hull_meV_per_atom": 0, "magnetic_order": "none"}, "notes_on_the_results": {"notes": ["The remaining notes are on the crystal's structure and ground state.", "Learned potentials relaxed some other structures of this formula and put them higher, and DFT didn't calculate them, so one may still be lower."]}, "run_times": {"this_property": ["Our DFT code, r²SCAN single point with Bader charges (4 atoms, 500 k-points): 5 s on 4 vCPUs (AMD EPYC)."]}}